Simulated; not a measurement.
{"formula": "Rb2VCl4F", "space_group": "P4/mmm", "property": "effective masses", "method": {"name": "r²SCAN+U+rVV10 without spin–orbit coupling or phonons, as the bare bands' conductivity masses, averaged over each edge's carriers at 300 K", "program": "The DFT code and BoltzTraP2 26.3.1"}, "notes": ["A carrier's mass is the harmonic mean over directions.", "The distance to the next band is the least at one k-point, among the states within 0.1 eV of the edge.", "The masses are averaged over magnetic domains.", "The moments are held in their order, which a real crystal may have lost at 300 K. Another order, even of nearly the same energy, can halve or double a heavy mass.", "Values are capped at 50 mₑ. A heavier mass is only rough, and the interpolation's noise can make it far too light.", "These masses can depend strongly on the U, and with the same U two codes differed by a quarter in one of our tests. Real carriers in such a crystal may hop as small polarons, which are left out.", "The remaining notes are on the crystal's structure and ground state.", "In our tests on five chlorides and bromides, the gap in r²SCAN with a U was up to 1.5 eV too narrow. We have tested no fluoride, whose gap may be several eV too narrow.", "r²SCAN+U+rVV10 can choose the wrong magnetic order, or give one to a crystal that really has none."], "caution": "Some of these results are doubtful; see the notes after them.", "structure": {"cell": {"a": 7.422, "c": 3.971}, "sites": [["Rb", "2e", 0, 0.5, 0.5], ["V", "1a", 0, 0, 0], ["Cl", "4j", 0.2276, 0.2276, 0], ["F", "1b", 0, 0, 0.5]], "relaxed_in": "r²SCAN+U+rVV10 (U = 1 eV on V)", "starting_structure": "a calculated one, made by putting other elements into a structure from the Materials Project or the Crystallography Open Database and relaxing it with the learned potential PET-OMat"}, "values": {"electron_mass_mₑ": "over 50", "electron_masses_by_direction_mₑ": {"in the ab plane": "over 50", "along c": 37}, "electron_density_of_states_mass_mₑ": 20, "effective_density_of_conduction_states_at_300_K_per_cm3": 2.3e+21, "distance_to_the_next_conduction_band_of_its_spin_eV": 1.26, "hole_mass_mₑ": 18, "hole_masses_by_direction_mₑ": {"in the ab plane": 35, "along c": 8.8}, "hole_density_of_states_mass_mₑ": 12, "effective_density_of_valence_states_at_300_K_per_cm3": 1.1e+21, "distance_to_the_next_valence_band_of_its_spin_eV": 0.0}, "ground_state": {"method": "r²SCAN+U+rVV10", "program": "dft", "energy_above_hull_meV_per_atom": 1, "magnetic_order": "antiferromagnetic"}, "notes_on_the_results": {"notes": ["Electrons: 440 mₑ in the ab plane and 37.0 along c, with a harmonic mean of 95. Their density-of-states mass, with all bands and valleys, is 20.2 mₑ. At the edge's own wavevector, the next band of its spin lies 1.32 eV higher. Among the states within 0.1 eV of the edge, that vertical distance falls to about 1.26 eV.", "The gap of these bands, 1.67 eV, is well under HSE06's, 3.22, but HSE06 can overstate the gaps of such compounds, so either may be the nearer.", "The magnetic cell is twice as large as the crystal's primitive cell. That folds the bands, so the next band can be the same one, brought from another wavevector."], "on_the_method": {"known_error": "We have no test on magnets or on bands as narrow as its electrons' and holes', whose masses depend strongly on the functional and the U, and whose real carriers often hop as small polarons."}}, "run_times": {"this_property": ["r²SCAN+U+rVV10 single point with band energies, 5 runs (16 atoms, 96 k-points, spin-polarised): from 15 s (bands at 1 k-point) to 77 s (bands at 320 k-points) on 16 vCPUs (AMD EPYC), summing to 3.2 min.", "BoltzTraP2, band interpolation and Boltzmann transport (16 atoms, 6 bands, 172 irreducible k-points): 3 s on 4 vCPUs (AMD EPYC).", "Together these used 51 vCPU-minutes."]}}